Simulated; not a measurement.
{"formula": "SrB2O4", "space_group": "Pbcn", "property": "point defect", "of": {"defect": "B vacancy"}, "method": {"name": "r²SCAN supercell at one k-point, searched from several starting structures in PBEsol, corrected for its size, and set against HSE06's band edges", "program": "VASP 6.6.1, with our DFT code for the band edges and the permittivity, and pydefect 0.10.1 for the correction"}, "notes": ["Charges from +3 to −3 were calculated, in a supercell of 112 atoms whose images lie 10.9 Å apart. There, at one mean-value k-point, away from Γ, VASP relaxed 42 defect structures with PBEsol, and then, with r²SCAN, the best at each charge that the defect held. A relaxation stops, often at its first step in the second functional, once it is predicted to gain under 4 meV more in the first or 8 meV in the second, and that gain is counted. One that runs out of steps may have up to 50 meV left. The size correction (after Kumagai and Oba) uses a static permittivity of 5.4 to 7.4 by axis.", "Only the nearest neighbours are listed, so longer bonds may be left out.", "The remaining notes are on the crystal's structure and ground state.", "A real form can lie above another if it is made at high pressure or temperature. DFT can also misrank two forms, as r²SCAN puts rutile above anatase, and hcp Co above bcc.", "The gap in r²SCAN is typically 20 to 30% too narrow, by our tests."], "caution": "Some of these results are doubtful; see the notes after them.", "structure": {"cell": {"a": 12.033, "b": 4.343, "c": 6.583}, "sites": [["Sr", "4c", 0, 0.2382, 0.25], ["B", "8d", 0.1943, 0.3305, 0.6262], ["O", "8d", 0.091, 0.2364, 0.5944], ["O", "8d", 0.2112, 0.3503, 0.1471]], "relaxed_in": "r²SCAN", "starting_structure": "a measured one from the Crystallography Open Database"}, "values": {"stable_charges": null, "transition_levels": null, "formation_energy_with_fermi_level_at_valence_band_top_eV": null, "formation_energy_with_fermi_level_in_mid_gap_eV": null}, "ground_state": {"method": "r²SCAN", "program": "our DFT code", "energy_above_hull_meV_per_atom": 7, "magnetic_order": "none"}, "notes_on_the_results": {"notes": ["The band edges are HSE06's, by our DFT code, 6.8 eV apart. Aligned by the mean electrostatic potential, HSE06's valence-band top lies 0.86 eV below r²SCAN's, and its conduction-band bottom 0.35 eV above r²SCAN's, whose gap is 5.62 eV with the supercell's settings. Unless it is said below, a deep level stays put while those edges move, so its depth changes by that edge's shift.", "The defect's levels aren't settled, since at a charge of +3, −1 and −2 a run didn't finish or didn't settle.", "The study goes on without counting those runs of the defect, so none of the numbers below is settled. That leaves no calculated state at a charge of +3, though one there may be stable. It may lie far lower, so any formation energy below may be far too high, and any charge beyond those that were calculated is a guess. As the Fermi level rises through the gap, the defect's charge goes from +1 to 0, then −1, then −2, then −3. (+1/0) lies 1.96 eV above the valence-band top and 4.87 eV below the conduction-band bottom. (0/−1) lies 2.29 eV above the valence-band top and 4.54 eV below the conduction-band bottom. (−1/−2) lies 3.92 eV above the valence-band top and 2.91 eV below the conduction-band bottom. (−2/−3) lies 4.36 eV above the valence-band top and 2.47 eV below the conduction-band bottom.", "At a charge of −3, one O atom nearby moves 1.2 Å away from the site, and then has 2 B at 1.36 to 1.54 Å, while one other O atom moves 1.2 Å away from the site. At a charge of −2, with one unpaired electron and 94% of the atoms' spin on one O, one O atom nearby moves 1.2 Å away from the site, and then has 2 B at 1.36 to 1.54 Å, while one other O atom moves 1.1 Å away from the site. At a charge of −1, one O atom nearby moves 1.2 Å, and then has 2 B at 1.36 to 1.54 Å, while one other O atom moves 0.9 Å, and two O have formed a bond of 1.48 Å. At a charge of 0, with one unpaired electron and 92% of the atoms' spin on two O, one O atom nearby moves 1.1 Å, and then has 2 B at 1.37 to 1.55 Å, while 2 other O atoms move 0.6 to 0.9 Å, and two O have formed a bond of 1.34 Å. At a charge of +1, one O atom nearby moves 1.3 Å, into the empty site, and then has 2 O at 1.45 Å.", "Formation energy, not settled: 2.96 eV with the Fermi level in mid-gap (2.13 eV at the valence-band top and −5.83 eV at the conduction-band bottom), under the conditions of growth that favour the defect most, with a chemical potential, counted from the element at 0 K, of −5.14 eV for B, in equilibrium with O₂ gas at 1000 K and 1 bar and solid Sr₂B₂O₅ from the Materials Project. Under the conditions that favour it least, it costs 4.96 eV more. Where the energy is below zero, the defect would form until it had moved the Fermi level.", "At a charge of −2 the defect can capture a hole from the valence-band top, which frees 3.92 eV. Its luminescence isn't settled, since its levels aren't, so these numbers are only for information. The atoms then rearrange, by 9.5 amu^½ Å in mass-weighted distance, and give 3.16 eV to phonons, so the emission peaks at 0.77 eV. Of that relaxation, 0.32 eV is the correction for the cell's size, mostly for the ions' polarisation beyond it. The motion and its forces are only those within the cell. An atom moves by 1.5 Å or more, so that distance is too long if a like site lies nearer. By the forces that set off that motion, the phonons' mean energy is 25 meV, and so the Huang–Rhys factor is 125. That makes the band 0.67 eV wide at half its height in the cold, and 0.99 eV at 300 K. The two states' parabolas cross 0.05 eV up, which is the classical barrier to capture without light. Any error in HSE06's gap passes into these energies.", "At a charge of +3, +2, +1, −1 and −2 at least one starting structure didn't settle, or rearranged the whole cell, and is left out. At a charge of −1 or above, the vacancy's holes can bond the anions around it in many ways. So further starting structures brought those anions together, or moved one towards the empty site. The most promising new structures, if any, were also relaxed in r²SCAN, and count where it finds them clearly lower. A still lower one isn't ruled out.", "The remaining notes are on the crystal's structure and ground state.", "The crystal lies 7 meV per atom above another structure of this formula, one built by analogy with a form of SrB₂S₄, in space group P2_1/c."], "on_the_method": {"known_error": "This sort of defect wasn't checked systematically, but donors' levels deeper than 0.1 eV were 0.4 eV from measured ones on average, and anion vacancies' 0.6 eV; formation energies were 0.5 eV off for Schottky and Frenkel pairs, nearly all in halides, and a like calculation of neutral oxygen vacancies was 0.8 eV off."}}, "run_times": {"this_property": ["Our DFT code, r²SCAN single point (28 atoms, 24 k-points): 12 s on 4 vCPUs (Intel Xeon 6975P-C).", "Our DFT code, HSE06 single point with band energies (28 atoms, 30 k-points, bands at 1 k-point): 88 s on 16 vCPUs (AMD EPYC).", "Our DFT code, r²SCAN single point with band energies (28 atoms, 64 k-points, bands at 4 k-points): 18 s on 4 vCPUs (AMD EPYC).", "Our DFT code, r²SCAN DFPT Γ-point phonons, permittivity and Born charges with their ground state (28 atoms, 24 k-points, further k-points of its own for the field's response): 5 s on one H100 GPU.", "pydefect, finite-size charge corrections, 40 runs: 2 to 5 s each on 4 vCPUs, summing to 2.0 min.", "Its runs, timed or not, include those on the perfect crystal, and any on an element, but not those behind its hull of competing phases."]}}